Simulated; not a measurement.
{"formula": "MgPd5Te", "space_group": "P4/mmm", "property": "Bader charges", "method": {"name": "r²SCAN, with Bader's analysis of the density", "program": "our DFT code", "known_error": "In our tests on over 100 crystals, our DFT code's and VASP's mean charges of an element differed by 0.01 e in the median, and by about 0.3 e at most, in perchlorates, where our DFT code's match a calculation with all the electrons."}, "notes": ["Sites are numbered by element in the order of the structure's list, and are given only where an element's atoms differ by 0.05 e or more.", "A Bader charge is not an oxidation state: in a salt it's usually smaller, and in an alloy it also counts how the atoms share the space.", "Our own script averages the atoms' charges, and gives any maximum of the density on a bond between two like atoms of a non-metal or metalloid to those atoms.", "Electrons between the atoms, as in an electride, count as an atom's unless the density has a maximum there.", "The values leave out spin–orbit coupling."], "values": {"mean_charges_e": {"Mg": 1.61, "Pd": -0.39, "Te": 0.33}, "charges_of_unlike_sites_e": {"Pd1": -0.51, "Pd2": -0.36}, "mean_basin_volumes_Å3": {"Mg": 5.5, "Pd": 18.6, "Te": 20.2}}, "structure": {"cell": {"a": 4.028, "c": 7.32}, "sites": [["Mg", "1a", 0, 0, 0], ["Pd", "1c", 0.5, 0.5, 0], ["Pd", "4i", 0, 0.5, 0.2618], ["Te", "1d", 0.5, 0.5, 0.5]], "relaxed_in": "r²SCAN", "starting_structure": "a calculated one, made by putting other elements into a structure from the Materials Project or the Crystallography Open Database and relaxing it with the learned potential PET-OMat"}, "ground_state": {"method": "r²SCAN", "program": "our DFT code", "energy_above_hull_meV_per_atom": 0, "magnetic_order": "none"}, "run_times": {"this_property": ["Our DFT code, r²SCAN single point with Bader charges (7 atoms, 720 k-points): 15 s on 4 vCPUs (AMD EPYC)."]}}